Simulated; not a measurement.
{"formula": "BaPtAg2In4", "space_group": "R-3m", "property": "optical response and colour of a metal", "method": {"name": "r²SCAN", "program": "dft", "known_error": "In our tests on 21 metals, its reflectance near 633 nm missed the measured one by 4 percentage points in the median, but by 19 to 28 in copper, TiN and AuAl₂, and in an earlier test by 38 in VN."}, "notes": ["The spectrum is that of independent particles, without local fields or spin–orbit coupling. The free electrons' damping isn't calculated, but taken as 0.1 eV. The transitions between bands are smeared by 0.1 eV, and their lifetimes, which would smooth peaks and dips, are left out.", "A reflectance is a flat surface's at normal incidence, and the colour is that of its mirror reflection in daylight. They and ε are means over polarisations. The film is free-standing and has that mean ε, and the sunlight is AM1.5G. The sphere is far smaller than the wavelength, and a value for a range is a mean over photon energy. The dip is the lowest clear local minimum from 390 to 750 nm, and its place is only rough.", "r²SCAN puts the filled d bands of Ag too high, so any transitions from them begin too low, in a true metal by some tenths of an eV.", "The lowest plasmon is taken as the first energy at which ε₁ rises through zero with an ε₂ under 2, or under 5 if that zero is sharp. The strongest peak of energy loss can lie far higher. Over 8 eV ε₁ often grazes zero, so the plasmon can be many eV wide, and another zero could have counted. Its energy hasn't been tested against measurement."], "values": {"unscreened_plasma_energy_of_free_electrons_eV": 5.01, "least_unscreened_plasma_energy_over_polarisations_eV": 1.97, "polarisation_of_plasmon_and_onset": "across c", "lowest_plasmon_eV": 10.54, "interband_onset_eV": null, "reflectance_percent": {"450 nm": 58, "550 nm": 62, "633 nm": 64, "650 nm": 63}, "permittivity_at_633_nm": {"ε1": -6.9, "ε2": 22}, "dip_in_reflectance": {"wavelength_nm": 390, "reflectance_percent": 52}, "interband_ε2": {"0.5 eV": 47, "0.75 eV": 44, "1 eV": 30, "1.25 eV": 21, "1.5 eV": 17, "2 eV": 20, "3 eV": 10, "5 eV": 4.1}, "plasmonic_quality_−ε1/ε2_at_633_nm": 0.32, "colour_CIELAB": {"L*": 83, "a*": 1, "b*": 4, "C*": 4}, "sunlight_absorbed_by_an_opaque_piece_percent": 36, "daylight_through_a_10_nm_film_percent": 25, "width_of_hyperbolic_range_eV": 0.0, "absorption_of_a_small_sphere_in_water_um2_per_um3": {"400 to 700 nm": 18, "700 to 1350 nm": 4.5}, "mean_interband_ε2_from_800_to_2500_nm": 32}, "structure": {"cell": {"a": 4.679, "c": 31.221}, "sites": [["Ba", "3a", 0, 0, 0], ["Pt", "3b", 0, 0, 0.5], ["Ag", "6c", 0, 0, 0.2383], ["In", "6c", 0, 0, 0.136], ["In", "6c", 0, 0, 0.4082]], "relaxed_in": "r²SCAN", "starting_structure": "a calculated one from the Alexandria database"}, "ground_state": {"method": "r²SCAN", "program": "dft", "energy_above_hull_meV_per_atom": 118, "magnetic_order": "none"}, "notes_on_the_results": {"notes": ["The free electrons' plasma energy is 5.01 eV (6.0 across c and 2.0 along c). The plasmon is given for light polarised across c, where the crystal conducts best. With the transitions between bands, the lowest plasmon lies at 10.54 eV, where that polarisation's ε₁ rises through zero and ε₂, with the free electrons' part, is 0.95.", "Up to 8 eV, the mean ε₂ of the transitions between bands has local peaks of 59 at 0.6 eV and 25 at 1.8 eV. For light polarised across c, the ε₂ of the transitions between bands is already over 1 at 0.3 eV, the lowest energy that is looked at, so no onset is given. A clear window, in which it stays under 1 just above the plasmon, is looked for only where the plasmon lies under 5 eV.", "At 633 nm, by axis, ε is −11 + 19i across c and 1.6 + 28i along c. Depending on the polarisation, it reflects 66% across c and 58% along c, a contrast of 8 points.", "The absorption of a small sphere of it in water has no strong, clear peak between 0.5 and 5 eV, but rises to 112 μm² per μm³ by 5 eV. The sphere's plasmon needs ε₁ near −3.5 and a small ε₂.", "From 0.3 eV, the lowest energy that is looked at, to 2.15 eV, ε₁ is negative for one polarisation and positive for another, and that is the widest of several such stretches. But to count as hyperbolic it has to be larger in size than ε₂ in both, and no such range is 0.05 eV wide. Within that stretch it comes nearest at 1.49 eV, where ε is −14 + 16i across c and 16 + 19i along c."]}, "run_times": {"this_property": ["r²SCAN single point with independent-particle optics (8 atoms, 392 k-points, 127 bands, k·p interpolation between the k-points): 79 s on 4 vCPUs (Intel Xeon)."]}}